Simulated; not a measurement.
{"material": "amorphous Si₇₁P₁₈Ge₁₁ oxide", "nominal_atomic_percent": {"Ge": 3.56, "O": 67.64, "P": 5.83, "Si": 22.98}, "how_its_cells_were_made": "The learned potential PET-MAD-S 1.6 cooled 6 melts of about 101 atoms (starting temperature 4100 to 4500 K) at 89 to 99 K/ps, with its pressure corrected to DFT's, to 45% of their starting temperature, and then to 300 K in a few ps. VASP, in r²SCAN+rVV10 without spin, then relaxed each glass's atoms and volume at 0 K. Springs kept the hot anions from pairing. So fast a quench leaves more disorder than a real glass has, and the composition may really crystallise or unmix.", "cells": 6, "density": {"method": "The volume that VASP's r²SCAN+rVV10 gave after the learned potential's quench.", "known_error": "It was 4% from the measured density (root mean square) in 45 oxide glasses and dense films.", "g_per_cm3": 2.42}, "thermal_conductivity": {"method": "Calculated by the harmonic theory of Allen and Feldman, in r²SCAN+rVV10 without spin, by our plane-wave PAW DFT code. That relaxed each cell's atoms again at its volume, to 0.003 eV/Å, and found its force constants by perturbation theory, at 500 eV and Γ. They were interpolated to 4×4×4 wavevectors, with the long-ranged forces of the Born charges. A mode's diffusivity sums its couplings to the others by the heat flux, and we gave that sum's delta function a Gaussian's standard deviation of 1.4 to 1.5 meV, which is four spacings of the lower half of the modes. The modes have Bose–Einstein statistics, and the structure is frozen at every temperature. Anharmonicity, the long free paths of sound waves, any electrons' heat and a film's interfaces are left out.", "known_error": "It usually reads low, and it failed its check on films. For about 55 bulk oxide glasses at room temperature, it gave a median 0.8 of the measured value, and 0.65 to 1.1 for eight in ten. About a quarter of those were measured as diffusivities, which we multiplied by our own heat capacities. For 19 oxide and nitride films the median was 0.8 too, but that range was 0.5 to 1.6, and it predicted the changes between one laboratory's films no better than assuming none. In–Zn and In–Ga–Zn oxides read 0.45 to 0.75, and no oxide of Hf or Zr could be checked. Other temperatures are nearly unchecked, and the cold values can be much lower still, as Si₃N₄'s was at 100 K.", "numerical_tests": "In tests on three to fourteen oxide cells each, other k-points, a higher cutoff or HSE06 moved the value at 300 K by under 2%. Twice the atoms moved Al₂O₃'s by 2%, and SiO₂'s by −1 ± 8%. VASP's force constants, with our own sum, agreed within 3% in two cells.", "at_300_k_w_per_m_k": 0.769, "its_standard_error_over_the_cells": 0.04, "by_cell_at_300_k_w_per_m_k": {"1": 0.753, "2": 0.737, "3": 0.838, "4": 0.742, "5": 0.634, "6": 0.909}, "thermal_diffusivity_at_300_k_mm2_per_s": 0.458, "by_temperature_w_per_m_k": {"100 K": 0.41, "150 K": 0.551, "200 K": 0.647, "250 K": 0.716, "300 K": 0.769, "400 K": 0.841, "500 K": 0.888, "600 K": 0.919}}, "minimum_thermal_conductivity": {"method": "Cahill and Pohl's formula, for comparison, with the speeds of sound from Voigt's averages of VASP's r²SCAN+rVV10 elastic constants. For those a learned potential proposed how the ions follow a strain.", "known_error": "For about 75 oxides and nitrides, the value at 300 K was a median 1.0 times the measured one, and 0.7 to 1.6 for eight in ten. Such cells' Young's moduli average about a fifth under the measured ones, so the speeds are probably a tenth low.", "longitudinal_and_transverse_speeds_km_per_s": [5.1, 3.14], "at_300_k_w_per_m_k": 0.94, "at_high_temperature_w_per_m_k": 1.0}, "thermodynamics": {"method": "Our harmonic sums over the same r²SCAN+rVV10 modes of our DFT code, at constant volume.", "known_error": "They weren't checked against measurements. They leave out anharmonicity, expansion, the glass transition and the configurational entropy.", "heat_capacity_j_per_g_k": {"100 K": 0.257, "150 K": 0.395, "200 K": 0.511, "250 K": 0.609, "300 K": 0.691, "400 K": 0.818, "500 K": 0.905, "600 K": 0.964}, "vibrational_entropy_at_300_k_j_per_k_and_mole_of_atoms": 14.8, "zero_point_energy_mev_per_atom": 103.0}, "vibrations": {"method": "Our sums over the same harmonic r²SCAN+rVV10 modes and Allen–Feldman diffusivities of our DFT code, with the cells pooled. A participation ratio is 1 where all atoms share a mode's energy equally.", "known_error": "They weren't checked against measurements. In four cells of various glasses, VASP's wavenumbers agreed within about 5 cm⁻¹ (root mean square). So small a cell describes the lowest band poorly, and overstates a localised mode's participation ratio.", "columns": ["per cent of the modes", "their mean diffusivity in mm²/s", "per cent of the conductivity at 300 K", "their mean participation ratio at Γ", "per cent of the infrared intensity at Γ, by the Born charges of every cell"], "by_wavenumber_per_cm": {"0 to 100": [7.3, 0.829, 21.8, 0.45, 0.1], "100 to 200": [11.5, 0.719, 28.9, 0.47, 0.5], "200 to 300": [11.8, 0.498, 19.0, 0.46, 1.5], "300 to 400": [12.7, 0.367, 13.4, 0.45, 3.9], "400 to 500": [11.4, 0.258, 7.4, 0.42, 10.0], "500 to 600": [6.0, 0.203, 2.6, 0.34, 3.3], "600 to 700": [5.4, 0.241, 2.2, 0.32, 2.3], "700 to 800": [6.0, 0.228, 1.9, 0.28, 3.5], "800 to 900": [5.6, 0.134, 0.8, 0.2, 5.2], "900 to 1000": [4.1, 0.077, 0.2, 0.09, 17.4], "1000 to 1100": [7.5, 0.165, 0.7, 0.19, 32.7], "1100 to 1200": [6.9, 0.242, 0.8, 0.21, 14.2], "1200 to 1300": [2.4, 0.202, 0.2, 0.1, 3.1], "1300 to 1400": [1.4, 0.039, 0.0, 0.04, 2.2]}}, "dielectric_response": {"method": "Perturbation theory in r²SCAN+rVV10 by our DFT code, on a shifted 2×2×2 mesh, with the ions' part from the harmonic modes at Γ. One soft mode can dominate that part in a cell, so these are medians over every cell.", "known_error": "These weren't themselves checked against measurements. In 356 oxide cells both constants were a median 2% above those of a method in VASP, whose static constant erred by about 25% against measured oxides. That one was 1.6 to 1.8 times too high for five of nine films with much La or Zr, and only 0.4 to 0.6 of the four highest measured constants, those of Nb₂O₅, SrTa₂O₆, LaLuO₃ and a bismuth borate.", "electronic_dielectric_constant": 2.21, "static_dielectric_constant": 4.2, "mean_born_charges_e": {"Ge": 3.33, "O": -1.57, "P": 3.42, "Si": 3.25}}, "run_times": ["r²SCAN+rVV10 relaxation, perturbation theory with a field and Allen–Feldman sums in our DFT code, 6 runs (99 to 102 atoms): 434 to 542 s each on 16 vCPUs (AMD EPYC)."]}